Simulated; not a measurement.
{"formula": "MnTe", "space_group": "P2_1/m", "property": "magnetic ground state among collinear orders", "method": {"name": "r²SCAN+rVV10", "program": "dft", "known_error": "On insulators without a U in our tests, it told rightly whether a magnet has a net moment or is an antiferromagnet in 124 of 135, missed measured ordered moments by 0.4 μB on average, and gave an order to 9 of 22 that really have none. Its competing phases and elements may have used any of our builds. Put on one zero, their energies agreed within 0.13 meV per atom in nine of ten, but about one magnetic run in fifty ended in another state."}, "notes": ["The moments are spins alone, and a site's is that within a sphere whose radius is about 0.4 of its atom's shortest bond.", "A label such as Mn1 counts that element's sites, in the structure's order.", "The values with spin–orbit coupling rest on a further run, with no atom moved and the spins started along c. All the others leave it out.", "Without a U, the gap in r²SCAN+rVV10 of a compound with moments on an open d shell can be several times too narrow."], "caution": "Some of these results are doubtful; see the notes after them.", "structure": {"cell": {"a": 7.57, "b": 4.152, "c": 10.731, "beta": 100.41}, "sites": [["Mn", "2e", 0.0574, 0.25, 0.4139], ["Mn", "2e", 0.1959, 0.25, 0.7266], ["Mn", "2e", 0.6091, 0.25, 0.0822], ["Te", "2e", 0.5564, 0.25, 0.8256], ["Te", "2e", 0.7346, 0.25, 0.4822], ["Te", "2e", 0.968, 0.25, 0.1617]], "relaxed_in": "r²SCAN+rVV10", "starting_structure": "a calculated one from the Alexandria database"}, "values": {"magnetic_order": "antiferromagnetic", "kind_of_order_is_decided_in_this_method": true, "net_moment_μB_per_formula_unit": 0.0, "site_moments_μB": {"Mn1": [4.07, -4.07], "Mn2": [4.26, -4.26], "Mn3": [4.16, -4.16]}, "with_spin_orbit": {"sizes_of_spin_moments_μB": {"Mn": {"from": 4.06, "to": 4.26}}}, "without_it_on_the_same_k_points": {"sizes_of_spin_moments_μB": {"Mn": {"from": 4.07, "to": 4.26}}}, "list_of_orders": [{"order": "the ground state's order (spins opposed in all of the Mn1–Mn1 pairs at 3.01 Å, all of the Mn3–Mn3 pairs at 3.02 Å, all of the Mn1–Mn2 pairs at 3.03 Å, all of the Mn2–Mn3 pairs at 3.10 Å, all of the Mn1–Mn3 pairs at 5.92 Å and none at 5.96 Å)", "energy_meV_per_magnetic_atom": -377}, {"order": "spins opposed in all of the Mn1–Mn1 pairs at 3.01 Å, all of the Mn3–Mn3 pairs at 3.02 Å, all of the Mn1–Mn2 pairs at 3.03 Å, all of the Mn2–Mn3 pairs at 3.10 Å, all of the Mn1–Mn3 pairs at 5.92 Å and all at 5.96 Å", "energy_meV_per_magnetic_atom": -376}, {"order": "spins opposed in all of the Mn1–Mn1 pairs at 3.01 Å, all of the Mn3–Mn3 pairs at 3.02 Å, none of the Mn1–Mn2 pairs at 3.03 Å, all of the Mn2–Mn3 pairs at 3.10 Å, none of the Mn1–Mn3 pairs at 5.92 Å and all at 5.96 Å", "energy_meV_per_magnetic_atom": -324}, {"order": "parallel spins", "energy_meV_per_magnetic_atom": 0}]}, "ground_state": {"method": "r²SCAN+rVV10", "program": "dft", "energy_above_hull_meV_per_atom": 62}, "notes_on_the_results": {"notes": ["By their coarse meshes of k-points, the list's energies can be several meV off.", "The crystal lies 62 meV per atom above another structure of this formula, one from our own calculations in space group P4/nmm.", "Another structure of this formula, a measured one (COD 1537607) in space group P6_3/mmc, lies 50 meV per atom below the crystal.", "Spins are opposed in all of the Mn1–Mn1 pairs at 3.01 Å and in all of the Mn3–Mn3 pairs at 3.02 Å. The spins form alternating (010) layers, 2.1 Å apart.", "This is the lowest state found from 54 collinear starts. The list's distances and energies, per Mn, are from rougher runs with fewer k-points, on one structure close to the final one. With the two compared states relaxed and with the full k-points, this state lies 309 meV per Mn below parallel spins. The list leaves out further states, from −321 up. In the list, the state at 0 is a metal."]}}